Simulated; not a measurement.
{"material": "amorphous Si₄O₅N₂", "defect": "Bi in place of Si", "method": "These results are calculated by density functional theory, in the hybrid HSE06 unless a key names another functional. The film is modelled by 6 periodic cells, with no surface, which were chosen from 32 for a low energy, a wide gap and few dangling bonds. First learned NEP potentials quenched them from the melt at about 4 K/ps and a chosen density, with springs against gas molecules, and the learned PET-MAD-S 1.6 annealed those. r²SCAN then aged each by keeping whichever of over 100 local disturbances lowered it, and r²SCAN+rVV10 relaxed it to zero stress. Plain r²SCAN then relaxed its atoms once more. Each site is a random Si atom of a cell. The film only relaxes about the defect, and isn't melted or annealed with it, so an impurity that was there during growth may be bonded otherwise. Our plane-wave PAW DFT code relaxed each charge at fixed volume and spin, first in r²SCAN (500 eV) from distorted starts and from the neighbouring charges' structures, and then in HSE06 (450 eV) from the best of those, at the k-point (¼, ¼, ¼), with Γ too for the band edges. Spin–orbit coupling and zero-point motion are left out. Charged cells have Kumagai and Oba's correction, and vertical levels that of Gake et al., both in our own code, with the film's dielectric constants from perturbation theory in r²SCAN, at Γ in one to three of its cells.", "known_error": "In our tests, mostly on vacancies, H and main-group guests in oxides and nitrides, a site's thermodynamic level in HSE06 moved by 0.05 eV in VASP at the same structures (root mean square), by 0.2 in a cell four times as large, and by 0.2 with 60% more starts, which moved a mean of six sites by 0.1. Most hardly moved, and a few by 1 eV or more. Those starts moved HSE06's vertical levels by 0.4 eV, and formation energies in both HSE06 and r²SCAN by 0.2, apart from two sites in Si₃N₄. Where we compared them, HSE06's gaps of such cells lay from about 1.5 eV under measured ones (SiO₂ and AlN) to about 1 over (Nb₂O₅), so whether a level near an edge is in a real film's gap isn't settled.", "check_against_measurements": "We found no measured level of an identified defect in an amorphous nitride. In HSE06, eleven vertical levels in amorphous oxides were 0.9 eV from measured absorption, photoemission and detrapping energies (root mean square), which misses our bar of 0.6, though an absorption also has the attraction that these leave out. The error in a change was 1.2 eV, against 2.1 for predicting none. HSE06's thermodynamic levels in two silicate glasses failed against redox potentials in melts: under 80% of pairs were in order, and changes were worse than predicting none. A melt compensates each charge and these cells don't, and the errors follow the defect's charge, by about 1 eV for each unit.", "warnings": ["Some of these results are doubtful; see the notes after them."], "definitions": "A level is the Fermi level at which two relaxed charges are equal in energy, whatever barrier lies between them. A vertical level keeps the atoms of its first charge, and has no attraction between electron and hole. Each method's edges are its own highest filled and lowest empty levels of the same cell with nothing added. They can be tail states, and they and the film's own traps can lie on the miscoordinated atoms that a fast quench leaves. U is the level at which a charge gains an electron less that at which it loses one. It is given only at sites where every carrier is on or beside the defect, and the spin on the Bi changes in both steps with no bond between anions made or broken, so its mean needn't be the difference of the mean levels. A carrier counts as spread if under about half of it lies in a sphere of 15 atoms' volume. So small a cell can't hold a shallow, hydrogen-like state. A state with no unpaired electron is spin-restricted. Each method has its own state of each charge, which is the lowest that it found, except that one with a spread carrier has to be 0.7 eV lower to count, and one with a carrier trapped elsewhere 0.5 eV. Charges that weren't tried can be lower, as the film itself can trap further carriers. A bond is any contact within 0.45 Å of the covalent radii's sum that no third atom bridges at over 80°. Formation energies have the Fermi level at the method's own valence edge, and exchange atoms with rhombohedral Bi and Si. They leave out what the glass itself gained, where undoing the defect shows a gain. If the Bi held all the change, its formal valence would be the charge plus 4. An atom's spin or share is that in its Voronoi cell.", "charges_tried": ["+1", "0", "−1", "−2"], "site": "1 of 6", "place_angstrom": [3.19, 2.88, 2.95], "bonds_of_the_Si_that_was_there_in_r2scan": "O at 1.63, N at 1.72, N at 1.77, N at 1.85 Å", "the_host_cells_atoms_by_number_of_bonds_in_r2scan": {"N": {"3": 20}, "O": {"2": 50}, "Si": {"4": 40}}, "structure_before_relaxing_made_from_the_r2scan_host": {"lattice_angstrom": [[11.574, -0.04, 0.203], [-0.044, 11.236, -0.075], [0.204, -0.074, 11.599]], "positions_angstrom": {"N1": [2.67, 6.9, 1.96], "N2": [1.54, 3.91, 9.04], "N3": [3.67, 4.65, 10.01], "N4": [10.98, 0.37, 2.3], "N5": [0.62, 5.3, 3.11], "N6": [0.27, 7.25, 7.81], "N7": [1.15, 5.14, 0.28], "N8": [6.5, 8.74, 4.16], "N9": [10.29, 5.96, 1.54], "N10": [2.75, 3.07, 4.61], "N11": [1.92, 1.65, 2.44], "N12": [7.87, 10.14, 11.27], "N13": [1.7, 2.28, 6.72], "N14": [1.36, 7.11, 5.52], "N15": [8.42, 1.54, 7.54], "N16": [3.26, 4.47, 2.18], "N17": [1.49, 9.8, 2.0], "N18": [11.43, 2.34, 4.51], "N19": [8.1, 7.32, 2.9], "N20": [2.43, 0.16, 0.03], "O21": [5.03, 6.6, 9.18], "O22": [5.14, 10.23, 11.0], "O23": [9.09, 9.21, 4.62], "O24": [10.49, 8.68, 2.41], "O25": [7.11, 7.86, 7.9], "O26": [2.79, 9.64, 9.6], "O27": [0.71, 4.52, 5.67], "O28": [4.56, 1.7, 6.12], "O29": [4.95, 10.43, 5.58], "O30": [8.1, 6.98, 5.73], "O31": [11.71, 1.29, 11.48], "O32": [6.52, 8.1, 10.41], "O33": [8.93, 1.25, 0.52], "O34": [4.67, 2.24, 2.72], "O35": [6.33, 2.94, 8.44], "O36": [5.36, 6.6, 2.75], "O37": [9.65, 4.29, 3.81], "O38": [0.66, 7.75, 0.39], "O39": [8.67, 1.97, 4.79], "O40": [6.57, 4.82, 10.17], "O41": [9.39, 6.57, 8.12], "O42": [7.19, 5.27, 7.56], "O43": [3.96, 11.08, 2.03], "O44": [6.07, 8.76, 1.37], "O45": [10.72, 8.95, 6.55], "O46": [6.19, 0.11, 3.42], "O47": [8.95, 7.99, 0.44], "O48": [11.11, 3.14, 2.02], "O49": [4.96, 9.07, 8.33], "O50": [9.83, 3.55, 6.44], "O51": [6.29, 0.99, 0.99], "O52": [2.81, 6.11, 7.8], "O53": [3.79, 3.86, 7.25], "O54": [8.78, 3.76, 8.95], "O55": [-0.03, 10.13, 4.14], "O56": [10.63, 6.48, 5.3], "O57": [3.46, 11.07, 7.55], "O58": [9.87, 8.58, 9.67], "O59": [10.29, 10.28, -0.01], "O60": [2.61, 8.63, 7.2], "O61": [1.62, 1.22, 9.22], "O62": [2.36, 2.65, 11.34], "O63": [7.38, 11.01, 5.55], "O64": [10.97, 2.32, 8.45], "O65": [6.02, 0.39, 7.92], "O66": [7.38, 1.24, 10.1], "O67": [10.99, 6.29, 10.4], "O68": [3.18, 8.76, 0.27], "O69": [9.99, 0.11, 6.04], "O70": [4.81, 6.0, 0.34], "Si71": [4.82, 0.29, 6.83], "Si72": [9.46, 7.47, 1.89], "Si73": [10.55, 7.19, 9.12], "Si74": [10.32, 9.93, 5.36], "Si75": [7.99, 6.66, 7.31], "Si76": [7.72, 0.6, 11.55], "Si77": [11.48, 6.28, 0.26], "Si78": [3.31, 2.71, 6.21], "Si79": [10.71, 4.64, 2.61], "Si80": [1.83, 5.39, 1.9], "Si81": [1.97, 8.3, 1.23], "Si82": [9.33, 9.21, 11.08], "Si83": [0.55, 5.83, 4.74], "Si84": [7.03, 1.47, 8.54], "Si85": [4.16, 6.0, 1.83], "Si86": [5.09, 5.49, 10.39], "Si87": [9.56, 2.81, 7.87], "Si88": [7.22, 4.23, 8.8], "Si89": [0.19, 1.89, 2.67], "Si90": [10.39, 0.54, 0.69], "Si91": [3.44, 9.58, 8.15], "Si92": [3.52, 10.02, 10.98], "Si93": [2.18, 4.1, 10.68], "Si94": [6.43, 7.84, 2.67], "Si95": [6.4, 9.29, 11.47], "Si96": [2.42, 0.09, 1.76], "Si97": [11.45, 9.98, 2.73], "Si98": [1.88, 7.21, 7.16], "Si99": [5.89, 7.92, 8.93], "Si100": [1.03, 2.44, 8.3], "Si101": [5.31, 0.81, 2.28], "Si102": [11.34, 7.48, 6.39], "Si103": [2.99, 4.64, 8.42], "Si104": [8.55, 0.85, 5.99], "Si105": [1.13, 3.0, 5.26], "Si106": [1.7, 1.26, 10.84], "Si107": [8.04, 8.01, 4.49], "Si108": [6.23, 10.35, 4.61], "Si109": [9.87, 3.07, 4.88], "Bi110": [3.19, 2.88, 2.95]}}, "gap_in_hse06_ev": 5.95, "gap_in_r2scan_ev": 4.99, "levels": [{"charges": "+1/0", "above_valence_edge_in_hse06_ev": 1.46, "below_conduction_edge_in_hse06_ev": 4.49, "above_valence_edge_in_r2scan_ev": 0.73}, {"charges": "0/−1", "above_valence_edge_in_hse06_ev": 1.95, "below_conduction_edge_in_hse06_ev": 4.0, "above_valence_edge_in_r2scan_ev": 1.33}, {"charges": "−1/−2", "above_valence_edge_in_hse06_ev": 5.81, "below_conduction_edge_in_hse06_ev": 0.13, "above_valence_edge_in_r2scan_ev": 5.08}], "vertical_levels": [{"from_charge": "+1", "to_charge": "0", "above_valence_edge_in_hse06_ev": 2.56, "below_conduction_edge_in_hse06_ev": 3.38}, {"from_charge": "0", "to_charge": "+1", "above_valence_edge_in_hse06_ev": 0.44, "below_conduction_edge_in_hse06_ev": 5.51}, {"from_charge": "0", "to_charge": "−1", "above_valence_edge_in_hse06_ev": 3.47, "below_conduction_edge_in_hse06_ev": 2.48}, {"from_charge": "−1", "to_charge": "−2", "above_valence_edge_in_hse06_ev": 7.23, "below_conduction_edge_in_hse06_ev": -1.28, "notes_on_hse06": ["Here it lies within the conduction band."]}, {"from_charge": "−2", "to_charge": "−1", "above_valence_edge_in_hse06_ev": 4.18, "below_conduction_edge_in_hse06_ev": 1.77}], "u_by_charge_in_hse06_ev": {"0": 0.49, "−1": 3.87}, "states_in_hse06": [{"charge": "+1", "unpaired_electrons": 0, "lowest_of_the_charges_tried_at_fermi_levels": "below 1.46 eV", "formation_energy_in_r2scan_ev": 5.2, "correction_included_in_hse06_ev": 0.51, "bonds_of_the_added_Bi": "O at 1.99, N at 2.03, N at 2.03, N at 2.12 Å", "unpaired_electrons_tried_in_either_method": [0], "starts": {"HSE06": 1, "r²SCAN": 14}, "largest_force_ev_per_angstrom": 0.028, "relaxed_positions_of_atoms_that_moved_over_0.15_angstrom": {"N10": [2.64, 3.28, 4.84], "N11": [1.73, 1.46, 2.48], "N13": [1.56, 2.32, 6.81], "N16": [3.32, 4.7, 2.03], "O23": [9.13, 9.14, 4.76], "O27": [0.51, 4.58, 5.7], "O28": [4.35, 1.61, 5.98], "O34": [5.12, 2.27, 2.74], "O43": [3.94, 11.23, 2.12], "O45": [10.9, 9.07, 6.6], "O46": [6.3, -0.05, 3.33], "O52": [2.79, 5.86, 7.64], "O53": [3.8, 3.58, 7.51], "O56": [10.67, 6.66, 5.25], "O57": [3.39, 10.96, 7.43], "O60": [2.76, 8.43, 7.3], "O65": [5.91, 0.47, 7.81], "O70": [4.78, 6.25, 0.27], "Si78": [3.2, 2.65, 6.35], "Si85": [4.17, 6.23, 1.75], "Si89": [0.03, 1.86, 2.73], "Si101": [5.45, 0.74, 2.25], "Si105": [0.98, 3.07, 5.38]}}, {"charge": "0", "unpaired_electrons": 1, "carriers": "on or beside the defect", "lowest_of_the_charges_tried_at_fermi_levels": "above 1.46 eV and below 1.95 eV", "formation_energy_in_r2scan_ev": 5.93, "bonds_of_the_added_Bi": "O at 2.10, N at 2.10, N at 2.11, N at 2.28 Å", "atoms_with_most_spin": [{"atom": "N11", "spin": 0.25, "from_the_added_atom_angstrom": 2.3, "bonds": "Si at 1.70, Si at 1.71, Bi at 2.28 Å"}, {"atom": "O34", "spin": 0.21, "from_the_added_atom_angstrom": 2.1, "bonds": "Si at 1.61, Bi at 2.10 Å"}, {"atom": "Bi110", "spin": 0.19}, {"atom": "N16", "spin": 0.14, "from_the_added_atom_angstrom": 2.1, "bonds": "Si at 1.71, Si at 1.73, Bi at 2.11 Å"}], "unpaired_electrons_tried_in_either_method": [1], "starts": {"HSE06": 1, "r²SCAN": 13}, "largest_force_ev_per_angstrom": 0.026, "relaxed_positions_of_atoms_that_moved_over_0.15_angstrom": {"N1": [2.61, 7.08, 1.96], "N4": [10.76, 0.36, 2.34], "N10": [2.65, 3.33, 4.84], "N11": [1.65, 1.4, 2.51], "N13": [1.55, 2.34, 6.81], "N16": [3.36, 4.77, 2.03], "O23": [9.13, 9.12, 4.8], "O26": [2.87, 9.77, 9.56], "O27": [0.48, 4.59, 5.7], "O28": [4.34, 1.65, 5.97], "O29": [4.96, 10.45, 5.4], "O30": [8.12, 6.82, 5.72], "O33": [8.94, 1.24, 0.35], "O34": [5.38, 2.23, 2.91], "O43": [3.96, 11.31, 2.12], "O45": [10.93, 9.09, 6.61], "O46": [6.37, -0.2, 3.22], "O51": [6.34, 0.88, 0.88], "O52": [2.79, 5.86, 7.65], "O53": [3.81, 3.58, 7.53], "O56": [10.69, 6.7, 5.24], "O57": [3.4, 10.95, 7.35], "O60": [2.76, 8.41, 7.34], "O65": [5.9, 0.47, 7.76], "O66": [7.3, 1.12, 10.0], "O70": [4.78, 6.32, 0.25], "Si71": [4.74, 0.26, 6.67], "Si78": [3.19, 2.7, 6.33], "Si81": [1.87, 8.38, 1.14], "Si85": [4.15, 6.27, 1.74], "Si89": [0.02, 1.84, 2.74], "Si101": [5.52, 0.76, 2.27], "Si102": [11.45, 7.6, 6.39], "Si103": [2.97, 4.54, 8.52], "Si105": [1.01, 3.1, 5.35], "Bi110": [3.37, 2.85, 2.92]}}, {"charge": "−1", "unpaired_electrons": 0, "carriers": "on or beside the defect", "lowest_of_the_charges_tried_at_fermi_levels": "above 1.95 eV and below 5.81 eV", "formation_energy_in_r2scan_ev": 7.26, "correction_included_in_hse06_ev": 0.08, "bonds_of_the_added_Bi": "O at 2.04, N at 2.11, N at 2.13 Å", "unpaired_electrons_tried_in_either_method": [0, 2], "starts": {"HSE06": 1, "r²SCAN": 24}, "largest_force_ev_per_angstrom": 0.007, "relaxed_positions_of_atoms_that_moved_over_0.15_angstrom": {"N1": [2.55, 7.05, 1.94], "N4": [10.71, 0.33, 2.38], "N10": [2.76, 3.22, 4.84], "N11": [1.68, 1.39, 2.53], "N12": [7.92, 10.08, 11.1], "N16": [3.46, 4.8, 2.12], "O23": [9.12, 9.13, 4.78], "O34": [4.96, 2.26, 2.46], "O36": [5.33, 6.8, 2.68], "O44": [6.19, 8.84, 1.33], "O45": [10.88, 9.03, 6.6], "O51": [6.32, 0.73, 0.92], "O52": [2.81, 5.89, 7.66], "O53": [3.8, 3.59, 7.54], "O60": [2.71, 8.46, 7.28], "O70": [4.77, 6.34, 0.22], "Si78": [3.21, 2.63, 6.38], "Si81": [1.83, 8.37, 1.14], "Si85": [4.11, 6.34, 1.71], "Bi110": [4.46, 3.81, 3.7]}}, {"charge": "−2", "unpaired_electrons": 1, "carriers": "on or beside the defect", "lowest_of_the_charges_tried_at_fermi_levels": "above 5.81 eV", "formation_energy_in_r2scan_ev": 12.34, "correction_included_in_hse06_ev": 0.84, "bonds_of_the_added_Bi": "N at 2.17, O at 2.25, N at 2.30 Å", "atoms_with_most_spin": [{"atom": "Bi110", "spin": 0.64}, {"atom": "O34", "spin": 0.1, "from_the_added_atom_angstrom": 2.3, "bonds": "Si at 1.57, Bi at 2.25 Å"}], "unpaired_electrons_tried_in_either_method": [1], "starts": {"HSE06": 1, "r²SCAN": 28}, "largest_force_ev_per_angstrom": 0.038, "relaxed_positions_of_atoms_that_moved_over_0.15_angstrom": {"N1": [2.58, 7.03, 1.96], "N2": [1.48, 3.89, 9.2], "N3": [3.62, 4.73, 10.12], "N4": [10.73, 0.33, 2.36], "N10": [2.67, 3.44, 4.94], "N11": [1.69, 1.38, 2.51], "N12": [8.01, 10.02, 10.87], "N13": [1.5, 2.31, 6.83], "N16": [3.47, 4.75, 2.11], "O22": [5.12, 10.15, 10.85], "O23": [9.15, 9.16, 4.79], "O27": [0.39, 4.57, 5.71], "O28": [4.32, 1.65, 6.05], "O33": [8.94, 1.19, 0.35], "O34": [5.39, 2.28, 1.76], "O36": [5.35, 6.85, 2.69], "O44": [6.27, 8.86, 1.3], "O45": [10.96, 9.06, 6.6], "O51": [6.46, 0.2, 0.83], "O52": [2.82, 5.82, 7.65], "O53": [3.79, 3.51, 7.63], "O56": [10.68, 6.68, 5.24], "O57": [3.38, 10.93, 7.43], "O58": [10.08, 8.47, 9.64], "O60": [2.78, 8.38, 7.24], "O64": [10.86, 2.34, 8.6], "O65": [5.89, 0.47, 7.83], "O67": [11.03, 6.14, 10.38], "O70": [4.8, 6.32, 0.26], "Si73": [10.65, 7.05, 9.08], "Si76": [7.82, 0.43, 11.33], "Si78": [3.14, 2.72, 6.38], "Si82": [9.46, 9.13, 10.98], "Si85": [4.15, 6.28, 1.75], "Si94": [6.52, 7.97, 2.62], "Si98": [1.96, 7.02, 7.12], "Si100": [0.92, 2.44, 8.42], "Si101": [5.43, 0.73, 2.01], "Si102": [11.48, 7.57, 6.37], "Si103": [2.95, 4.52, 8.56], "Bi110": [4.44, 3.38, 3.48]}}], "notes_on_the_results": {"warnings": ["HSE06 often shares a hole between two O in silica, as at five of our six sites of Al there, where spin resonance finds it on one."]}}